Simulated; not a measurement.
{"material": "amorphous Bi₅₀La₅₀ oxide", "nominal_atomic_percent": {"Bi": 20.0, "La": 20.0, "O": 60.0}, "how_its_cells_were_made": "The learned potential PET-MAD-S 1.6 cooled 6 melts of about 100 atoms (starting temperature 3900 to 4300 K) at 87 to 96 K/ps, with its pressure corrected to DFT's, to 45% of their starting temperature, and then to 300 K in a few ps. VASP, in r²SCAN+rVV10 without spin, then relaxed each glass's atoms and volume at 0 K. Springs kept the hot anions from pairing. So fast a quench leaves more disorder than a real glass has, and the composition may really crystallise or unmix.", "cells": 6, "density": {"method": "The volume that VASP's r²SCAN+rVV10 gave after the learned potential's quench.", "known_error": "It was 4% from the measured density (root mean square) in 45 oxide glasses and dense films.", "g_per_cm3": 7.16}, "thermal_conductivity": {"method": "Calculated by the harmonic theory of Allen and Feldman, in r²SCAN+rVV10 without spin, by our plane-wave PAW DFT code. That relaxed each cell's atoms again at its volume, to 0.003 eV/Å, and found its force constants by perturbation theory, at 500 eV and Γ. They were interpolated to 4×4×4 wavevectors, with the long-ranged forces of the Born charges. A mode's diffusivity sums its couplings to the others by the heat flux, and we gave that sum's delta function a Gaussian's standard deviation of 0.71 to 0.75 meV, which is four spacings of the lower half of the modes. The modes have Bose–Einstein statistics, and the structure is frozen at every temperature. Anharmonicity, the long free paths of sound waves, any electrons' heat and a film's interfaces are left out.", "known_error": "It usually reads low, and it failed its check on films. For about 55 bulk oxide glasses at room temperature, it gave a median 0.8 of the measured value, and 0.65 to 1.1 for eight in ten. About a quarter of those were measured as diffusivities, which we multiplied by our own heat capacities. For 19 oxide and nitride films the median was 0.8 too, but that range was 0.5 to 1.6, and it predicted the changes between one laboratory's films no better than assuming none. In–Zn and In–Ga–Zn oxides read 0.45 to 0.75, and no oxide of Hf or Zr could be checked. Other temperatures are nearly unchecked, and the cold values can be much lower still, as Si₃N₄'s was at 100 K.", "numerical_tests": "In tests on three to fourteen oxide cells each, other k-points, a higher cutoff or HSE06 moved the value at 300 K by under 2%. Twice the atoms moved Al₂O₃'s by 2%, and SiO₂'s by −1 ± 8%. VASP's force constants, with our own sum, agreed within 3% in two cells.", "cautions": ["Some of these results are doubtful; see the notes after them."], "at_300_k_w_per_m_k": 0.544, "its_standard_error_over_the_cells": 0.01, "by_cell_at_300_k_w_per_m_k": {"1": 0.584, "2": 0.524, "3": 0.543, "4": 0.521, "5": 0.502, "6": 0.589}, "thermal_diffusivity_at_300_k_mm2_per_s": 0.282, "by_temperature_w_per_m_k": {"100 K": 0.319, "150 K": 0.412, "200 K": 0.474, "250 K": 0.516, "300 K": 0.544, "400 K": 0.576, "500 K": 0.593, "600 K": 0.603}, "notes_on_the_results": {"cautions": ["In cell 1, the Bragg reflections are near or over our limit for a glass, so there may be some crystalline order.", "In cells 2, 4 and 5, some interpolated modes away from Γ are imaginary, and are left out."]}}, "minimum_thermal_conductivity": {"method": "Cahill and Pohl's formula, for comparison, with the speeds of sound from Voigt's averages of VASP's r²SCAN+rVV10 elastic constants. For those a learned potential proposed how the ions follow a strain.", "known_error": "For about 75 oxides and nitrides, the value at 300 K was a median 1.0 times the measured one, and 0.7 to 1.6 for eight in ten. Such cells' Young's moduli average about a fifth under the measured ones, so the speeds are probably a tenth low.", "longitudinal_and_transverse_speeds_km_per_s": [3.13, 1.63], "at_300_k_w_per_m_k": 0.49, "at_high_temperature_w_per_m_k": 0.51}, "thermodynamics": {"method": "Our harmonic sums over the same r²SCAN+rVV10 modes of our DFT code, at constant volume.", "known_error": "They weren't checked against measurements. They leave out anharmonicity, expansion, the glass transition and the configurational entropy.", "heat_capacity_j_per_g_k": {"100 K": 0.149, "150 K": 0.199, "200 K": 0.232, "250 K": 0.255, "300 K": 0.269, "400 K": 0.287, "500 K": 0.296, "600 K": 0.302}, "vibrational_entropy_at_300_k_j_per_k_and_mole_of_atoms": 28.8, "zero_point_energy_mev_per_atom": 47.4}, "vibrations": {"method": "Our sums over the same harmonic r²SCAN+rVV10 modes and Allen–Feldman diffusivities of our DFT code, with the cells pooled. A participation ratio is 1 where all atoms share a mode's energy equally.", "known_error": "They weren't checked against measurements. In four cells of various glasses, VASP's wavenumbers agreed within about 5 cm⁻¹ (root mean square). So small a cell describes the lowest band poorly, and overstates a localised mode's participation ratio.", "columns": ["per cent of the modes", "their mean diffusivity in mm²/s", "per cent of the conductivity at 300 K", "their mean participation ratio at Γ", "per cent of the infrared intensity at Γ, by the Born charges of every cell"], "by_wavenumber_per_cm": {"0 to 50": [6.7, 0.461, 12.8, 0.24, 0.5], "50 to 100": [15.7, 0.306, 19.8, 0.28, 2.1], "100 to 150": [13.0, 0.268, 14.1, 0.32, 4.2], "150 to 200": [10.6, 0.225, 9.4, 0.34, 9.5], "200 to 250": [8.7, 0.239, 7.8, 0.32, 15.5], "250 to 300": [8.5, 0.261, 8.0, 0.29, 19.5], "300 to 350": [8.1, 0.261, 7.2, 0.26, 12.5], "350 to 400": [6.6, 0.262, 5.5, 0.26, 9.8], "400 to 450": [5.5, 0.279, 4.6, 0.25, 9.7], "450 to 500": [5.0, 0.305, 4.2, 0.26, 6.7], "500 to 550": [4.9, 0.307, 3.8, 0.26, 4.3], "550 to 600": [4.1, 0.246, 2.3, 0.2, 3.4], "600 to 650": [2.1, 0.135, 0.6, 0.09, 1.7], "650 to 700": [0.4, 0.05, 0.0, 0.02, 0.5]}}, "dielectric_response": {"method": "Perturbation theory in r²SCAN+rVV10 by our DFT code, on a shifted 2×2×2 mesh, with the ions' part from the harmonic modes at Γ. One soft mode can dominate that part in a cell, so these are medians over every cell.", "known_error": "These weren't themselves checked against measurements. In 356 oxide cells both constants were a median 2% above those of a method in VASP, whose static constant erred by about 25% against measured oxides. That one was 1.6 to 1.8 times too high for five of nine films with much La or Zr, and only 0.4 to 0.6 of the four highest measured constants, those of Nb₂O₅, SrTa₂O₆, LaLuO₃ and a bismuth borate.", "electronic_dielectric_constant": 4.59, "static_dielectric_constant": 23.8, "mean_born_charges_e": {"Bi": 3.46, "La": 4.17, "O": -2.54}}, "run_times": ["r²SCAN+rVV10 relaxation, perturbation theory with a field and Allen–Feldman sums in our DFT code, 6 runs (100 atoms): 830 to 955 s each on 16 vCPUs (AMD EPYC)."]}